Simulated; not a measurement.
{"formula": "SeO2", "space_group": "P4_2/mbc", "property": "relaxed structure and ground state", "method": {"name": "PBE+D3", "program": "dft", "in_general": "The crystal is relaxed with density functional theory in a plane-wave PAW code, using PBE+D3, with spin. That is PBE, a GGA functional, with the D3(BJ) correction for dispersion forces. DFT starts from a learned potential's guess (PET-MAD or PET-OMat) where that lies near the starting structure, and from the starting structure too where the guess goes far. A few collinear magnetic orders are tried wherever a moment survives, and the relaxation keeps the starting symmetry unless such an order lowers it. All this is at 0 K, for perfectly ordered crystals, without zero-point energy, spin–orbit coupling or a Hubbard U."}, "structure": {"cell": {"a": 8.412, "c": 5.138}, "sites": [["Se", "8h", 0.1313, 0.2117, 0], ["O", "8g", 0.3665, 0.8665, 0.25], ["O", "8h", 0.0609, 0.825, 0]], "relaxed_in": "PBE+D3", "starting_structure": "a measured one from the Crystallography Open Database", "before_relaxation": {"space_group": "P4_2/mbc", "cell": {"a": 8.362, "c": 5.061}, "sites": [["Se", "8h", 0.1337, 0.2102, 0], ["O", "8g", 0.362, 0.862, 0.25], ["O", "8h", 0.0571, 0.8249, 0]]}}, "values": {"volume_Å3_per_atom": 15.15, "density_g_per_cm3": 4.05, "formation_energy_eV_per_atom": -0.719, "band_gap_eV": 3.37, "least_direct_gap_eV": 3.77, "magnetic_order": "none"}, "measured": ["Measured at 286 K: a = 8.362 Å and c = 5.061 Å (Ståhl et al., Zeitschrift für Kristallographie 202, 99, 1992; COD 9008418). The relaxed volume is 2.7% larger. In the measured cell, the relaxed fractional coordinates put every atom within 0.06 Å of its measured place."], "notes_on_the_results": {"notes": ["Relaxed SeO₂: space group P4_2/mbc, 24 atoms in the primitive cell, 15.15 Å³ per atom, 4.05 g/cm³", "Neighbours: Se has 3 O (1 at 1.65 and 2 at 1.83 Å) [SeO₃ trigonal pyramid]. O1 has 2 Se at 1.83 Å (120° apart). O2 has 1 Se at 1.65 Å.", "The strongest bonds, judged by their lengths, form chains, and the shortest contact between those is Se–O at 2.76 Å.", "Formation energy: −0.719 eV per atom, from trigonal Se (space group P3_121) and O₂ molecules.", "Magnetism: no moments survive from a start with parallel spins.", "Band gap (PBE+D3): 3.37 eV, indirect, from Z to M. The least direct gap is 3.77 eV, at M."]}, "run_times": {"this_calculation": ["PBE+D3 single point (24 atoms, 24 k-points, spin-polarised): 15 s on 4 vCPUs (AMD EPYC).", "PBE+D3 relaxation (24 atoms, 24 k-points, 10 steps): 25 s on 4 vCPUs (AMD EPYC).", "PBE+D3 relaxation (24 atoms, 128 k-points, 2 steps): 8 s on 16 vCPUs (AMD EPYC).", "PBE+D3 single point with band energies, 2 runs (24 atoms, 24 k-points): 12 s (bands at 6 k-points) and 21 s (bands at 38 k-points) on 4 vCPUs (AMD EPYC).", "s-dftd3, D3 dispersion energies at several volumes (24 atoms): 1 s on 4 vCPUs (AMD EPYC).", "Together these used 7.1 vCPU-minutes."]}}